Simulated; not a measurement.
{"formula": "C16H12Cl3NO3", "space_group": "P-1", "property": "band gap", "method": {"name": "HSE06, without phonons or spin–orbit coupling, but for the values that name the coupling", "program": "dft", "known_error": ""}, "notes": ["Coordinates of k are in the reciprocal axes of the conventional cell."], "values": {"band_gap_eV": 3.79, "gap_type": "indirect, but nearly direct", "valence_top_at": "zone-boundary point k = (0.5, 0.5, 0)", "conduction_bottom_at": "zone-boundary point k = (0.5, 0.5, 0.5)", "least_direct_gap_eV": 3.81, "least_direct_gap_at": "zone-boundary point k = (0.5, 0.5, 0)", "band_gap_with_spin_orbit_eV": 3.79}, "structure": {"cell": {"a": 9.516, "b": 9.696, "c": 10.035, "alpha": 63.84, "beta": 75.57, "gamma": 82.45}, "sites": [["C", "2i", 0.0465, 0.2944, 0.472], ["C", "2i", 0.0634, 0.8018, 0.6723], ["C", "2i", 0.0995, 0.4464, 0.3633], ["C", "2i", 0.1349, 0.2169, 0.595], ["C", "2i", 0.1454, 0.5737, 0.281], ["C", "2i", 0.1533, 0.8292, 0.0656], ["C", "2i", 0.177, 0.1199, 0.3623], ["C", "2i", 0.2015, 0.7236, 0.196], ["C", "2i", 0.2072, 0.9766, 0.9892], ["C", "2i", 0.2839, 0.1624, 0.5381], ["C", "2i", 0.3081, 0.7179, 0.675], ["C", "2i", 0.2924, 0.1078, 0.4233], ["C", "2i", 0.3093, 0.0202, 0.0404], ["C", "2i", 0.3056, 0.7678, 0.2466], ["C", "2i", 0.3437, 0.5532, 0.7783], ["C", "2i", 0.3593, 0.9149, 0.1686], ["H", "2i", 0.0661, 0.695, 0.4737], ["H", "2i", 0.0776, 0.1148, 0.6848], ["H", "2i", 0.0747, 0.7951, 0.0248], ["H", "2i", 0.1427, 0.2953, 0.6438], ["H", "2i", 0.1698, 0.0582, 0.8887], ["H", "2i", 0.1778, 0.0709, 0.2837], ["H", "2i", 0.2972, 0.7893, 0.7362], ["H", "2i", 0.3509, 0.1356, 0.9796], ["H", "2i", 0.344, 0.6849, 0.3462], ["H", "2i", 0.3954, 0.7582, 0.5734], ["H", "2i", 0.3918, 0.0512, 0.3903], ["H", "2i", 0.4416, 0.9463, 0.2073], ["O", "2i", 0.0595, 0.8648, 0.7537], ["O", "2i", 0.1776, 0.7226, 0.6281], ["O", "2i", 0.3874, 0.1565, 0.5937], ["N", "2i", 0.0496, 0.1953, 0.3933], ["Cl", "2i", 0.2121, 0.4876, 0.954], ["Cl", "2i", 0.3476, 0.4274, 0.6907], ["Cl", "2i", 0.5179, 0.5551, 0.81]], "relaxed_in": "r²SCAN+rVV10", "starting_structure": "a measured one from the Crystallography Open Database"}, "ground_state": {"method": "r²SCAN+rVV10", "program": "dft", "energy_above_hull_meV_per_atom": 353, "band_gap_eV": 2.99, "magnetic_order": "none"}, "notes_on_the_results": {"notes": ["Spin–orbit coupling doesn't change the gap in r²SCAN on this structure, and so is taken not to change HSE06's."]}, "run_times": {"this_property": ["HSE06 single point with band energies (70 atoms, 12 k-points, bands at 7 k-points): 1.8 min on 32 vCPUs (Intel Xeon).", "r²SCAN single point, 2 runs (70 atoms): 9 s (12 k-points) and 20 s (60 k-points) on 16 vCPUs.", "r²SCAN single point with band energies, 2 runs (70 atoms, 12 k-points): 26 s (bands at 56 k-points) and 51 s (bands at 68 k-points) on 16 vCPUs.", "r²SCAN+SOC single point with band energies (70 atoms, 12 k-points, with a search for the band edges over many further k-points): 32 s on 16 vCPUs (AMD EPYC).", "Together these used 93 vCPU-minutes.", "Of these, the runs added for a study of the band edges with spin–orbit coupling (methods run: r²SCAN, r²SCAN+SOC) used 37 vCPU-minutes.", "A calculation may also rest on runs that weren't added for it."]}}